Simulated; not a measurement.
{"formula": "K4BaV2S8", "space_group": "Ibam", "property": "spin–orbit splittings at the band edges", "method": {"name": "r²SCAN with spin–orbit coupling", "program": "dft", "known_error": "In our tests on 11 semiconductors with no atom heavier than tellurium, r²SCAN's split-off energies were typically 5% under the measured ones (in Carrier and Wei, arXiv:cond-mat/0403409), while its gaps are usually too narrow, and its spin splittings have had only one test against measurement (Sakano et al., arXiv:1205.3005)."}, "notes": ["The bands, and so the gap, were made self-consistent with spin–orbit coupling, with no atom moved.", "The crystal has an inversion, which with time reversal keeps every level twofold, so no band's spins are split.", "Coordinates of k are in the reciprocal axes of the conventional cell.", "The remaining notes are on the crystal's structure and ground state.", "The gap in r²SCAN+rVV10 is typically 20 to 30% too narrow, by our tests."], "values": {"r²SCAN_gap_without_the_coupling_eV": 1.78, "r²SCAN_gap_with_the_coupling_eV": 1.78, "valence_top_at": "near k = (0, 0.01, 0.42)", "conduction_bottom_at": "Γ", "valence_spin_splitting_meV": 0, "valence_spin_splitting_coefficient_α_eV_Å": 0, "conduction_spin_splitting_meV": 0, "conduction_spin_splitting_coefficient_α_eV_Å": 0}, "structure": {"cell": {"a": 8.92, "b": 18.244, "c": 9.875}, "sites": [["K", "8g", 0, 0.2497, 0.25], ["K", "8j", 0.1261, 0.4245, 0], ["Ba", "4a", 0, 0, 0.25], ["V", "8j", 0.21, 0.135, 0], ["S", "8j", 0.025, 0.8919, 0], ["S", "8j", 0.2329, 0.2512, 0], ["S", "16k", 0.1899, 0.4113, 0.3224]], "relaxed_in": "r²SCAN+rVV10", "starting_structure": "a measured one from the Crystallography Open Database"}, "ground_state": {"method": "r²SCAN+rVV10", "program": "dft", "energy_above_hull_meV_per_atom": 0, "magnetic_order": "none"}, "notes_on_the_results": {"notes": ["Without the coupling, neither edge is a threefold level that lies clear of the other bands, so no split-off energy is given."]}, "run_times": {"this_property": ["r²SCAN single point (30 atoms, 16 k-points): 17 s on 4 vCPUs (AMD EPYC).", "r²SCAN single point (30 atoms, 48 k-points): 15 s on 16 vCPUs (AMD EPYC).", "r²SCAN single point with band energies, 3 runs (30 atoms, 16 k-points): from 12 s (bands at 19 k-points) to 21 s (bands at 47 k-points) on 16 vCPUs (AMD EPYC), summing to 46 s.", "r²SCAN+SOC single point with band energies (30 atoms, 16 k-points, with a search for the band edges over many further k-points): 64 s on 16 vCPUs (AMD EPYC).", "Together these used 34 vCPU-minutes."]}}